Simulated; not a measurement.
{"title": "On fluorinated bixbyite In₂O₃(111), with 3.4 F per nm², one In atom takes 2 py", "sort": "ligand addition", "process": "A model of a step in thermal atomic layer etching. Materials and reagents are varied systematically, so this pair needn't be a known or workable etch.", "surface": "fluorinated bixbyite In₂O₃(111), with 3.4 F per nm². The reacting atom is one of the top In atoms, chosen for its bonds to F. It starts with 3 O and 3 F as neighbours, of which no F is terminal.", "notation": "Each energy is that of its equation's right side less the left, so it's negative where energy is released. What isn't in square brackets is a gas. py is pyridine.", "series": [{"series": "On fluorides and fluorinated surfaces, a metal atom takes 2 py", "what_changes": "the surface", "here": "fluorinated bixbyite In₂O₃(111), with 3.4 F per nm²"}, {"series": "On fluorinated bixbyite In₂O₃(111), with 3.4 F per nm², one In atom takes 2 of a neutral base", "what_changes": "the ligand", "here": "py"}, {"series": "On fluorinated bixbyite In₂O₃(111), with 3.4 F per nm², one In atom takes one py after another", "what_changes": "their number", "here": 2}], "method": {"slab": "The slab was cut from the bulk crystal, with 3 trilayers, of which the lowest is held. Some of the top layer's O were each exchanged for two F, at places that were sought with the learned potential PET-MAD and ranked in r²SCAN+rVV10. Its back has the same ending, which is held too. For this record DFT relaxed all but the 43 held atoms of the slab's 126 (In₄₈O₆₆F₁₂), in a periodic cell of 14.32 by 14.32 Å at 120° (1.78 nm²) that is 27.5 Å high.", "dft": "Plane-wave PAW DFT in our DFT code, with a cutoff of 570 eV (around which the plane waves fade out), a 2×2 mesh of k-points shifted from Γ by 0.5 and 0.5 of a step, Gaussian smearing of 0.02 eV and a dipole correction. Each gas is one molecule in a box, at the same cutoff. Structures were converged on r²SCAN+rVV10's own forces, to 0.03 eV/Å unless a doubt says otherwise, by our optimiser, in which a learned potential only chooses the next point. Each energy is then a single point with a search for lower electronic states, magnetic ones included. The values in HSE06-D3(BJ), rev-vdW-DF2, RPBE and ωB97M-V are such single points on r²SCAN+rVV10's structures, and not those methods' own minima or saddles. RPBE has no dispersion term, so can put a state that dispersion binds, as it does a large adsorbed molecule, far too high.", "search": "Each changed surface was searched with the potential PET-MAD-S 1.6, learned from r²SCAN without spin, with D3(BJ) added, in 144 to 576 relaxations from random starts, short hot dynamics, ligands placed anew and hops of anions. Only forms in which every ligand is whole and bonded to the reacting atom, and no other metal atom has moved by over 1.6 Å, were counted. Those counts include a deeper search, from new starts and with more moves of anions, for the surface without its In atom and 3 F. The vacancy was also searched without the limit on moves, which gained 0.1 eV at most. Molecules' shapes and spins were searched with the learned potential OrbMol-v2. DFT relaxed the lowest one or few of each, and its own lowest is given. A lower form may exist."}, "known_errors": ["This sort of step hasn't been checked against measurements on surfaces.", "A search with twice the effort and another seed led DFT to a form of one of the changed surfaces over 0.1 eV lower in 11 of 46 repeated cases (by up to 1.33 eV). Those repeats were made without any deeper search. On halides, slabs with 1.5 to 2.1 times the atoms changed 12 cases' energies by 0.076 eV on average (2.1% of their mean size), and by at most 0.22. VASP, on the same structures and where it found the same total moments, changed 26 cases' energies by 0.035 eV on average (1.3% of their mean size), and by at most 0.18. A finer k-mesh changed 24 cases' energies by 0.007 eV on average (0.2% of their mean size), and by at most 0.08.", "With two or more ligands on the atom, one search alone can miss a far lower form. ", "Molecules and crystals passed our check of the changes between like cases, against measured or tabulated enthalpies, which include the vibrations that these energies lack. r²SCAN+rVV10's mean errors, with their shares of the enthalpies' mean size, were 0.17 eV (5%) for 19 sublimations of halides, 0.10 eV (9%) for 13 gaseous dimers and adducts, 0.31 eV (33%) for 9 gas reactions that each exchange two to four F for Cl (half of it from InF₃ alone) and 0.33 eV (35%) for 4 reactions that form gaseous acetylacetonates. In the first two groups its values mostly lie above the enthalpies. On r²SCAN+rVV10's structures the four shares were 4, 8, 50 and 52% in HSE06-D3(BJ); 11, 10, 39 and 46% in rev-vdW-DF2; 43, 42, 41 and 53% in RPBE; 4, 5, 35 and 24% in ωB97M-V.", "Energies are electronic ones, extrapolated to no smearing, with no zero-point, thermal or entropy terms and no spin–orbit coupling. They hold for this slab and coverage, and the slab's size wasn't varied for this case.", "These are differences between minima. No barrier was calculated, nor any decomposition of the ligands, and each gas is the one written molecule, though some would condense or form larger ones."], "values": [{"quantity": "energy for the atom to leave as its plain halide", "definition": "[the starting surface] → [the surface without its In atom and 3 F] + InF₃", "eV": {"r²SCAN+rVV10": 6.65, "HSE06-D3(BJ)": 6.17, "rev-vdW-DF2": 5.54, "RPBE": 3.88, "ωB97M-V": 6.68}, "agreement": "The 4 methods with dispersion agree on the sign, and span 1.14 eV, or 17% of r²SCAN+rVV10's value. RPBE, without dispersion, has the same sign as r²SCAN+rVV10."}, {"quantity": "energy of the whole removal from this site", "definition": "[the starting surface] + 2 pyridine → [the surface without its In atom and 3 F] + InF₃(py)₂", "eV": {"r²SCAN+rVV10": 3.77, "HSE06-D3(BJ)": 3.48, "rev-vdW-DF2": 2.99, "RPBE": 2.02, "ωB97M-V": 3.89}, "agreement": "The 4 methods with dispersion agree on the sign, and span 0.90 eV, or 24% of r²SCAN+rVV10's value. RPBE, without dispersion, has the same sign as r²SCAN+rVV10."}], "notes": ["In 144 relaxations, from the site as it was prepared, the potential found no minimum for the In atom with 2 py on it, or for a state on the way to it. Most often a ligand was no longer bonded to the reacting atom. So the values that need it aren't given.", "In the search for the surface with 1 py on its In atom, the learned potential met a form 0.36 eV below its own lowest, in which a ligand was no longer bonded to the reacting atom, and which DFT didn't calculate. That form was passed over, so the state may be metastable."], "states": {"about": "All of these are r²SCAN+rVV10's, unless a key names another method. An atom's number is its place in the cell, and a bonded neighbour is any atom within about 1.3 times the sum of the covalent radii. A slab's gap and edges are those of the whole thin slab at its k-points, surface states and underside included, so they aren't the material's own. Those points omit Γ, so they can overstate even the slab's gap, and serve only to compare states. Where a molecule has no bound empty level, its LUMO is a state of its box. The dipole is the whole cell's, and is positive where its positive end is on top. Numbers differ from state to state. Positions are those of the reacting atom, its ligands and their bonded neighbours, or of the atoms around a vacancy, with the vacuum along +z.", "each": [{"state": "the starting surface", "formula": "In₄₈O₆₆F₁₂", "bonded_neighbours_Å": {"In102": "O85 2.11, O86 2.11, O84 2.11, F122 2.22, F123 2.22, F121 2.22"}, "bonds_that_tie_it_to_the_surface_Å": {"In102": [2.11, 2.11, 2.11, 2.22, 2.22, 2.22]}, "bader_charges_e": {"In102": 2.03}, "gap_eV": {"r²SCAN+rVV10": 1.99, "HSE06-D3(BJ)": 2.96}, "band_edges_from_the_vacuum_eV": {"r²SCAN+rVV10": {"highest_filled": -7.25, "lowest_empty": -5.26}, "HSE06-D3(BJ)": {"highest_filled": -7.94, "lowest_empty": -4.98}}, "dipole_e_Å": 0.04, "positions_Å": "O84 15.99 0.97 12.30; O85 14.33 -1.93 12.30; O86 12.65 0.96 12.30; In102 14.32 0.00 13.16; F121 14.38 1.89 14.32; F122 12.66 -0.89 14.32; F123 15.92 -0.99 14.32"}, {"state": "the surface with 1 py on its In atom", "formula": "In₄₈C₅H₅NO₆₆F₁₂", "other_starts_relaxed_by_dft_lie_higher_by_eV": [0.34, 0.34, 0.41], "bonded_neighbours_Å": {"In102": "O84 2.14, O86 2.15, O85 2.15, F122 2.31, F123 2.35, F121 2.42, N127 2.38"}, "bonds_that_tie_it_to_the_surface_Å": {"In102": [2.14, 2.15, 2.15, 2.31, 2.35, 2.42]}, "ligands'_bonds_to_metal_atoms_Å": ["py: N127–In102 2.38"], "rise_from_its_starting_place_Å": 0.3, "bader_charges_e": {"In102": 1.99, "N127": -1.29, "sum over the ligands": 0.15}, "gap_eV": {"r²SCAN+rVV10": 2.0, "HSE06-D3(BJ)": 2.97}, "dipole_e_Å": 1.01}, {"state": "pyridine", "formula": "C₅H₅N", "bader_charges_e": {"N1": -1.24}}, {"state": "the surface without its In atom and 3 F", "formula": "In₄₇O₆₆F₉", "other_starts_relaxed_by_dft_lie_higher_by_eV": [0.38, 0.4, 0.47], "bonded_neighbours_Å": {"O86": "In110 2.06, In61 2.08, In100 2.13", "O85": "In109 2.06, In59 2.08, In101 2.13", "O84": "In108 2.06, In60 2.08, In99 2.13", "F120": "In110 2.12, In101 2.21", "F121": "In109 2.12, In99 2.21", "In110": "O86 2.06, O92 2.15, O89 2.15, O117 2.16, F120 2.12", "In109": "O85 2.06, O91 2.15, O88 2.15, O119 2.16, F121 2.12", "In108": "O84 2.06, O90 2.15, O87 2.15, O118 2.16, F122 2.12"}, "gap_eV": {"r²SCAN+rVV10": 1.71, "HSE06-D3(BJ)": 2.71}, "dipole_e_Å": 0.43, "positions_Å": "O84 16.06 0.93 12.23; O85 14.26 -1.97 12.23; O86 12.65 1.04 12.23; In108 16.14 2.71 13.27; In109 15.75 -2.93 13.27; In110 11.07 0.22 13.27; F120 12.13 -1.15 14.48; F121 16.41 -1.32 14.48"}, {"state": "InF₃(py)₂", "formula": "InC₁₀H₁₀N₂F₃", "bonded_neighbours_Å": {"In1": "F2 1.97, F4 2.00, F3 2.00, N5 2.27, N16 2.28"}, "bader_charges_e": {"In1": 2.03, "F2": -0.76, "F3": -0.77, "F4": -0.77, "N5": -1.33, "N16": -1.33}, "homo_lumo_gap_eV": {"r²SCAN+rVV10": 4.73, "HSE06-D3(BJ)": 5.77}, "positions_Å": "In1 11.58 10.80 8.18; F2 11.84 11.75 6.48; F3 10.45 9.16 7.98; F4 12.51 11.69 9.72; N5 9.69 11.87 8.86; C6 8.49 11.41 8.49; C7 7.32 12.06 8.83; C8 7.40 13.23 9.59; C9 8.65 13.69 9.98; C10 9.77 12.98 9.60; H11 8.50 10.49 7.92; H12 6.37 11.67 8.51; H13 6.50 13.76 9.87; H14 8.75 14.59 10.57; H15 10.78 13.28 9.88; N16 13.38 9.42 8.06; C17 14.56 9.81 8.54; C18 15.70 9.03 8.43; C19 15.60 7.79 7.81; C20 14.37 7.39 7.31; C21 13.28 8.23 7.46; H22 14.56 10.78 9.04; H23 16.64 9.38 8.84; H24 16.47 7.16 7.71; H25 14.25 6.43 6.82; H26 12.28 7.97 7.11"}, {"state": "InF₃", "formula": "InF₃", "bonded_neighbours_Å": {"In1": "F4 1.92, F3 1.92, F2 1.92"}, "bader_charges_e": {"In1": 2.05, "F4": -0.68}}]}, "run_times": ["r²SCAN+rVV10 relaxation in our DFT code, with the learned potential PET-MAD choosing the steps, 13 runs (122 to 137 atoms): 87 to 628 s each on 16 vCPUs (AMD EPYC, Intel Xeon).", "r²SCAN+rVV10 single point in our DFT code, with a search for lower electronic states, 13 runs (122 to 137 atoms): 194 to 1,842 s each on 16 vCPUs (AMD EPYC, Intel Xeon).", "search for low forms with the learned potential PET-MAD and D3(BJ), 6 runs (122 to 137 atoms): 1,470 to 3,901 s each on 16 vCPUs (AMD EPYC, Intel Xeon).", "search for low forms with the learned potential PET-MAD and D3(BJ) (126 atoms): 1,986 s on 32 vCPUs (AMD EPYC).", "rev-vdW-DF2 single point in our DFT code, with a search for lower electronic states, 4 runs (122 to 137 atoms): 163 to 270 s each on 16 vCPUs (AMD EPYC, Intel Xeon).", "RPBE single point in our DFT code, with a search for lower electronic states, 4 runs (122 to 137 atoms): 143 to 216 s each on 16 vCPUs (AMD EPYC).", "HSE06-D3(BJ) single point in our DFT code, with a search for lower electronic states, 2 runs (122 to 126 atoms): 30 to 31 s each on one H200.", "ωB97M-V single point in our DFT code, with a search for lower electronic states, 2 runs (122 to 126 atoms): 99 to 112 s each on one H200.", "HSE06-D3(BJ) single point in our DFT code, with a search for lower electronic states (137 atoms): 2,140 s on 32 vCPUs (Intel Xeon).", "ωB97M-V single point in our DFT code, with a search for lower electronic states (137 atoms): 7,611 s on 32 vCPUs (AMD EPYC 9755).", "search for a molecule's low forms with the learned potential OrbMol-v2, 3 runs (4 to 26 atoms): 20 to 137 s each on 8 vCPUs (AMD EPYC, Intel Xeon).", "r²SCAN+rVV10 relaxation of a molecule in our DFT code, with the learned potential OrbMol-v2 choosing the steps, 3 runs (4 to 26 atoms): 20 to 208 s each on 16 vCPUs (AMD EPYC).", "r²SCAN+rVV10 single point of a molecule in our DFT code, with a search for lower electronic states, 2 runs (4 to 11 atoms): 34 to 74 s each on 8 vCPUs (AMD EPYC).", "rev-vdW-DF2 single point of a molecule in our DFT code, with a search for lower electronic states, 2 runs (4 to 11 atoms): 21 to 30 s each on 8 vCPUs (AMD EPYC).", "RPBE single point of a molecule in our DFT code, with a search for lower electronic states, 2 runs (4 to 11 atoms): 11 to 16 s each on 8 vCPUs (AMD EPYC).", "HSE06-D3(BJ) single point of a molecule in our DFT code, with a search for lower electronic states, 2 runs (4 to 11 atoms): 23 to 37 s each on 8 vCPUs (AMD EPYC).", "ωB97M-V single point of a molecule in our DFT code, with a search for lower electronic states, 2 runs (4 to 11 atoms): 58 to 92 s each on 8 vCPUs (AMD EPYC).", "HSE06-D3(BJ) single point in our DFT code, with a search for lower electronic states (122 atoms): 34 s on one H100.", "ωB97M-V single point in our DFT code, with a search for lower electronic states (122 atoms): 114 s on one H100.", "r²SCAN+rVV10 single point of a molecule in our DFT code, with a search for lower electronic states (26 atoms): 225 s on 16 vCPUs (Intel Xeon).", "rev-vdW-DF2 single point of a molecule in our DFT code, with a search for lower electronic states (26 atoms): 106 s on 16 vCPUs (Intel Xeon).", "RPBE single point of a molecule in our DFT code, with a search for lower electronic states (26 atoms): 45 s on 16 vCPUs (Intel Xeon).", "HSE06-D3(BJ) single point of a molecule in our DFT code, with a search for lower electronic states (26 atoms): 95 s on 16 vCPUs (AMD EPYC).", "a run of our DFT code that needed more memory (26 atoms): 106 s on 16 vCPUs (AMD EPYC).", "ωB97M-V single point of a molecule in our DFT code, with a search for lower electronic states (26 atoms): 212 s on 32 vCPUs (Intel Xeon)."]}